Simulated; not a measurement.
{"formula": "Sr4Hf3ZrO12", "space_group": "P-1", "property": "Seebeck coefficient against doping and temperature", "of": {"carriers": "electrons"}, "method": {"name": "Boltzmann equation at a constant relaxation time, on r²SCAN's bands with spin–orbit coupling", "program": "The DFT code and BoltzTraP2 26.3.1", "known_error": "In our only tests with gaps over 1 eV in r²SCAN, on three oxides and TiCoSb, whose gaps reach 2.2 eV, it fell short of all 14 measured coefficients, typically by a third. Our checks add no k-points between the lines that a note describes, so a value can occasionally be off by several times what they show, above all where many bands cross near an edge, as in a supercell."}, "notes": ["Each mass is that of one parabolic band with as many electrons and the same conductivity or Seebeck coefficient.", "The values without an axis are for grains of all orientations side by side. In so low a symmetry the axes are the conductivity's principal ones, which are found anew at each doping and temperature.", "While one sign of carrier conducts, the coefficient depends on how the relaxation time changes with energy, and not on its length. The second set of values has scattering in proportion to the density of states, which in doped crystals missed measurements by more, nearly always falling short, and sometimes had the wrong sign.", "Doping only moves the Fermi level in the static crystal's bands, which is crude at 10²¹ per cm³. Phonon drag and polarons are left out, and whether the crystal can be so doped or so heated isn't calculated.", "The remaining notes are on the crystal's structure and ground state.", "The gap in r²SCAN is typically 20 to 30% too narrow, by our tests."], "caution": "Some of these results are doubtful; see the notes after them.", "structure": {"cell": {"a": 5.775, "b": 5.808, "c": 8.176, "alpha": 89.99, "beta": 89.99, "gamma": 90}, "sites": [["Sr", "2i", 0.0059, 0.4725, 0.2493], ["Sr", "2i", 0.4941, 0.9727, 0.2493], ["Hf", "1a", 0, 0, 0], ["Hf", "1b", 0, 0, 0.5], ["Hf", "1e", 0.5, 0.5, 0], ["Zr", "1h", 0.5, 0.5, 0.5], ["O", "2i", 0.0701, 0.9843, 0.7501], ["O", "2i", 0.2139, 0.716, 0.4629], ["O", "2i", 0.2184, 0.7185, 0.0368], ["O", "2i", 0.2816, 0.2184, 0.0371], ["O", "2i", 0.284, 0.2142, 0.4627], ["O", "2i", 0.4291, 0.4836, 0.7511]], "relaxed_in": "r²SCAN", "starting_structure": "a guess, made by putting other elements into another crystal's structure, and relaxing or resizing it with learned potentials"}, "values": {"net_doping_per_cm3": [1e+18, 1e+19, 1e+20, 1e+21], "seebeck_coefficient_microvolt_per_K": {"300 K": [-488, -297, -147, -54], "600 K": [-623, -427, -243, -102], "900 K": [-696, -498, -306, -140]}, "seebeck_coefficient_with_scattering_by_density_of_states_microvolt_per_K": {"300 K": [-399, -209, -73, -27], "600 K": [-520, -325, -153, -54], "900 K": [-597, -400, -215, -82]}, "seebeck_coefficient_by_axis_microvolt_per_K": {"best conducting": {"300 K": [-486, -296, -148, -53], "600 K": [-624, -428, -244, -101], "900 K": [-696, -498, -306, -139]}, "second": {"300 K": [-485, -294, -141, -54], "600 K": [-618, -422, -247, -101], "900 K": [-698, -501, -308, -140]}, "third": {"300 K": [-493, -303, -152, -56], "600 K": [-628, -431, -238, -104], "900 K": [-692, -495, -303, -142]}}, "conductivity_over_relaxation_time_1e18_per_ohm_m_s": {"300 K": [0.036, 0.35, 3.4, 32], "600 K": [0.034, 0.33, 3.3, 31], "900 K": [0.032, 0.32, 3.2, 31]}, "conductivity_over_relaxation_time_by_axis_1e18_per_ohm_m_s": {"best conducting": {"300 K": [0.038, 0.38, 3.6, 35], "600 K": [0.036, 0.36, 3.5, 34], "900 K": [0.035, 0.35, 3.4, 33]}, "second": {"300 K": [0.036, 0.36, 3.3, 32], "600 K": [0.032, 0.32, 3.2, 31], "900 K": [0.032, 0.32, 3.1, 30]}, "third": {"300 K": [0.033, 0.32, 3.2, 29], "600 K": [0.032, 0.32, 3.1, 29], "900 K": [0.031, 0.3, 3.0, 28]}}, "fermi_level_above_the_conduction_band_bottom_eV": {"300 K": [-0.07, -0.01, 0.08, 0.26], "600 K": [-0.22, -0.1, 0.04, 0.25], "900 K": [-0.39, -0.21, -0.03, 0.23]}, "conductivity_mass_in_electron_masses": {"300 K": [0.79, 0.8, 0.84, 0.89], "600 K": [0.84, 0.84, 0.85, 0.9], "900 K": [0.87, 0.87, 0.88, 0.92]}, "seebeck_mass_in_electron_masses": {"300 K": [0.96, 1.0, 1.3, 1.8], "600 K": [1.4, 1.4, 1.5, 1.8], "900 K": [1.6, 1.6, 1.6, 1.8]}, "highest_power_factor_over_relaxation_time_1e10_W_per_m_K2_s": {"300 K": 9.4, "600 K": 33, "900 K": 60}, "doping_at_that_power_factor_per_cm3": {"300 K": 6e+20, "600 K": 1e+21, "900 K": 1e+21}, "seebeck_coefficient_at_that_power_factor_microvolt_per_K": {"300 K": -71, "600 K": -102, "900 K": -140}, "with_a_coefficient_of_at_least_100_microvolt_per_K": {"highest_power_factor_over_relaxation_time_1e10_W_per_m_K2_s": {"300 K": 8.9}, "doping_at_that_power_factor_per_cm3": {"300 K": 3e+20}, "seebeck_coefficient_at_that_power_factor_microvolt_per_K": {"300 K": -102}}, "gap_of_these_bands_eV": 4.54}, "ground_state": {"method": "r²SCAN", "program": "dft", "energy_above_hull_meV_per_atom": 0, "magnetic_order": "none"}, "notes_on_the_results": {"notes": ["The bands have a gap of 4.54 eV, against a gap of 4.61 eV without spin–orbit coupling.", "Within 0.3 eV of their bottom, the conduction bands have minima at Γ (one valley), at Γ (one valley, 0.06 eV higher) and at Γ (one valley, 0.22 eV higher).", "The sums count the calculated bands' states within 1.2 eV of the band edges, with BoltzTraP2's limit on the Fermi function's argument (fd._FD_XMAX) set to 60. For the second set, our script finds the mean squared velocity at each energy in bins of 0.005 meV, on up to eight randomly shifted k-meshes.", "BoltzTraP2 interpolated the bands from 1,286 k-points that symmetry leaves distinct, and misses further points near the edges by about 1 meV. The crystal's lattice planes lie up to 8.2 Å apart, so each k-point near a band edge was put on a line of 12 across the zone, at right angles to those planes. As a check, the sums were repeated with lines of half as many, and with a Fourier series that is smoother from one line to the next, each time with other random shifts. That changes the given tables of Seebeck coefficients and conductivities by 1% or less, with a coefficient's size taken as at least 86 μV/K and at most 500.", "The highest power factor is sought among the dopings of 10¹⁷ to 10²¹ per cm³ that give the coefficient the carriers' own sign, and leave the Fermi level within 0.5 eV of the gap. At 600 and 900 K it is still rising at one of those limits. At 300 K its coefficient is under 100 μV/K in size, so the carriers' own conduction of heat would leave a poor thermoelectric."]}, "run_times": {"this_property": ["r²SCAN+SOC single point with band energies, 4 runs (20 atoms, 36 k-points): from 32 s (bands at 69 k-points) to 2.5 min (bands at 147 k-points) on 16 vCPUs, summing to 6.3 min.", "r²SCAN+SOC single point with band energies, 5 runs (20 atoms, 36 k-points): from 3.0 min to 5.2 min (both of those: bands at 176 k-points) on 16 vCPUs (Intel Xeon), summing to 20 min.", "BoltzTraP2, band interpolation and Boltzmann transport, 3 runs (20 atoms, 21 bands): from 32 s (1,286 irreducible k-points) to 40 s (785 irreducible k-points) on 4 vCPUs (AMD EPYC), summing to 1.8 min.", "BoltzTraP2, band interpolation and search for valleys (20 atoms, 21 bands, 411 irreducible k-points): 6 s on 4 vCPUs (AMD EPYC).", "Together these used 7.1 vCPU-hours."]}}